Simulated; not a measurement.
{"formula": "CdBr2", "space_group": "P6_3mc", "property": "Pockels effect", "method": {"name": "r²SCAN perturbation theory for χ⁽²⁾, the Raman tensors and the Born charges, and r²SCAN+rVV10 finite displacements for the vibrations at Γ, in a clamped cell at 0 K and at low optical frequency", "program": "The DFT code, with our own scripts for combining those by Veithen, Gonze and Ghosez's formula", "known_error": "In our tests on ten bulk crystals with gaps over 1.5 eV in r²SCAN, a main entry was typically 16% from the measured one and 0.6 to 1.3 times it, but three or four times off against films of AlN and GaN, and other entries were rougher."}, "notes": ["r is in Voigt's notation, with x along a and z along c. Symmetry gives the entries that aren't listed, and all change sign in the inverted crystal.", "Each largest value is over all polarisations of the light and directions of the field. The field's sense, which isn't given, is the one that makes r positive, and its parts' signs follow that.", "A field E changes the refractive index n by −n³rE/2.", "The remaining notes are on the crystal's structure and ground state.", "The gap of a halide in r²SCAN+rVV10 is typically 25 to 35% too narrow, by our tests."], "values": {"largest_r_pm_per_V": 0.32, "largest_n3r_pm_per_V": 2.28, "largest_n3r_over_the_permittivity_along_the_field_pm_per_V": 0.41, "of_the_largest_r": {"light_polarised": "at θ = 41° from z, at any φ", "field": "at θ = 48° from z and at the light's φ", "electrons_part_pm_per_V": 0.24, "ions_part_pm_per_V": 0.08, "clamped_permittivity_along_the_field": 6.96, "vibrations_that_give_most": [{"frequency_cm-1": 113, "part_pm_per_V": 0.06, "kinetic_energy": "59% on Cd and 41% on Br"}, {"frequency_cm-1": 149, "part_pm_per_V": 0.03, "kinetic_energy": "100% on Br"}]}, "of_the_largest_n3r_over_the_permittivity": {"light_polarised": "at θ = 43° from z, at any φ", "field": "at θ = 18° from z and at the light's φ", "refractive_index": 1.924, "r_pm_per_V": 0.27, "electrons_part_pm_per_V": 0.21, "ions_part_pm_per_V": 0.06, "clamped_permittivity_along_the_field": 4.78, "vibrations_that_give_most": [{"frequency_cm-1": 149, "part_pm_per_V": 0.04, "kinetic_energy": "100% on Br"}, {"frequency_cm-1": 113, "part_pm_per_V": 0.02, "kinetic_energy": "59% on Cd and 41% on Br"}]}, "r_pm_per_V": {"r33": 0.25, "r51": 0.24, "r13": 0.16}, "electrons_parts_pm_per_V": {"r33": 0.2, "r51": 0.16, "r13": 0.14}, "ions_parts_pm_per_V": {"r33": 0.05, "r51": 0.08, "r13": 0.03}, "refractive_indices_for_light_polarised": {"across c": 2.014, "along c": 1.858}}, "measured": ["Measured on CdBr2 (R-3m): refractive index 1.866 (at 589 nm, least principal value).", "Measured on CdBr2 (R-3m): refractive index 2.027 (at 589 nm, middle principal value)."], "structure": {"cell": {"a": 3.98, "c": 12.567}, "sites": [["Cd", "2b", "1/3", "2/3", 0], ["Br", "2a", 0, 0, 0.1246], ["Br", "2b", "1/3", "2/3", 0.3753]], "relaxed_in": "r²SCAN+rVV10", "starting_structure": "a calculated one from the Materials Project"}, "ground_state": {"method": "r²SCAN+rVV10", "program": "dft", "energy_above_hull_meV_per_atom": 0, "magnetic_order": "none"}, "notes_on_the_results": {"notes": ["The electrons' response keeps r²SCAN's own gap, which is about 3.5 eV on its k-mesh, though a mesh can miss the band edges. The cell is clamped, as above its acoustic resonances, so the part that a piezoelectric strain adds is left out.", "The product n³r is largest for about the same light and field as r."]}, "run_times": {"this_property": ["r²SCAN DFPT Raman tensors and χ⁽²⁾ with their ground state (6 atoms, 32 k-points, 243-point k-mesh for the density and further k-points of its own for the field's response): 73 s on 16 vCPUs (Intel Xeon).", "r²SCAN+rVV10 finite-difference Γ-point phonons with their ground state (6 atoms, 72 k-points): 12 s on 16 vCPUs (Intel Xeon).", "r²SCAN DFPT permittivity and Born charges with their ground state (6 atoms, 72 k-points, further k-points of its own for the field's response): 31 s on 4 vCPUs (Intel Xeon).", "Together these used 25 vCPU-minutes."]}}